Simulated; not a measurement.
{"formula": "La2Co2Si2C", "space_group": "C2/m", "property": "electric field gradients and quadrupole couplings", "method": {"name": "r²SCAN", "program": "dft", "known_error": "In our tests on 74 crystals, none a known magnet or with a U, 83 quadrupole couplings lay typically 10% from the measured ones, but small ones can be far off, and in four salts with nearly degenerate d orbitals Fe's Mössbauer splittings were mostly 1.6 to 3 times too large."}, "notes": ["The gradients are for atoms at rest. Vzz is the tensor's principal value of largest size. A coupling is the size of eQVzz/h, for the isotope's tabulated quadrupole moment Q (Stone, IAEA, INDC(NDS)-0833, 2021).", "The gradients are those of the magnetic state, whose order, uneven filling of the orbitals or slight distortion can give a site a gradient or an asymmetry that the structure's symmetry forbids. Where it makes a site's atoms differ, the largest is given. An NQR line leaves out the hyperfine field of that order, which would split it.", "The remaining notes are on the crystal's structure and ground state.", "r²SCAN puts the magnetic metals Cr, Fe and Co too low in energy beside many of their compounds, so one that has been made can seem unstable, most of all where that element is among its competing phases.", "r²SCAN can give a metal moments that are too large, or that the real one lacks, and can choose the wrong order."], "caution": "Some of these results are doubtful; see the notes after them.", "structure": {"cell": {"a": 10.983, "b": 3.981, "c": 7.098, "beta": 126.91}, "sites": [["La", "4i", 0.4406, 0, 0.6902], ["Co", "4i", 0.1847, 0, 0.0701], ["Si", "4i", 0.1921, 0, 0.7556], ["C", "2a", 0, 0, 0]], "relaxed_in": "r²SCAN", "starting_structure": "a calculated one from the Alexandria database"}, "values": {"sites": {"La": {"Vzz_1e21_V_per_m2": 7.79, "asymmetry": 0.46, "isotope": "139La", "quadrupole_coupling_size_MHz": 38.8, "highest_NQR_line_MHz": 8.13}, "Co": {"Vzz_1e21_V_per_m2": 3.47, "asymmetry": 0.76, "Vzz_axis": "at 29° to its shortest bond (to C)", "isotope": "59Co", "quadrupole_coupling_size_MHz": 35.3, "highest_NQR_line_MHz": 7.09}, "Si": {"Vzz_1e21_V_per_m2": 3.66, "asymmetry": 0.23}, "C": {"Vzz_1e21_V_per_m2": -2.87, "asymmetry": 0.05}}}, "ground_state": {"method": "r²SCAN", "program": "dft", "energy_above_hull_meV_per_atom": 9, "magnetic_order": "antiferromagnetic"}, "notes_on_the_results": {"notes": ["By Löwdin's projections, Co's d orbitals hold 7.85 electrons, and dxy + dx²−y² − (dxz + dyz)/2 − dz² is +0.24, with z along the axis of Vzz. These counts move charge from anions to cations, so they compare only between sites with like neighbours, and to about 0.03 electron. A positive imbalance makes Vzz more positive, but uneven p orbitals, which aren't counted, often outweigh it.", "At La, Si and C, a coarser mesh of k-points may change the gradient by up to a quarter, or by 0.04 × 10²¹ V/m² where it is small."]}, "run_times": {"this_property": ["r²SCAN single point with electric field gradients, 2 runs (14 atoms, spin-polarised): 68 s (384 k-points) and 2.0 min (784 k-points) on 16 vCPUs (AMD EPYC).", "r²SCAN single point (14 atoms, 480 k-points, spin-polarised): 78 s on 16 vCPUs (AMD EPYC).", "Together these used 71 vCPU-minutes."]}}